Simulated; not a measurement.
{"formula": "EuCoGe3", "space_group": "I4mm", "property": "magnetic moments under pressure", "method": {"name": "r²SCAN, from cells of slightly less and more volume with the shape and atoms relaxed, at 0 K", "program": "dft", "known_error": "In our tests of r²SCAN on three strongly magnetic metals, the net moment's fall with pressure was within 12% of the measured one in two of them, but three times too small in YFe₂, and in 29 crystals whose d ln m/d ln V was 1 or more, another meta-GGA found no magnetic order in half, and typically differed by a factor of two in the rest."}, "notes": ["The remaining notes are on the crystal's structure and ground state.", "r²SCAN puts Eu's filled 4f levels too high, which narrows the gap of a compound of divalent Eu or closes it, and its volume can be 5% too small. It also binds trivalent Eu too weakly, by about 0.6 eV for each Eu atom beyond its usual error, in our test against measurement.", "r²SCAN can choose the wrong magnetic order in a metal."], "structure": {"cell": {"a": 4.288, "c": 9.834}, "sites": [["Eu", "2a", 0, 0, 0], ["Co", "2a", 0, 0, 0.339], ["Ge", "2a", 0, 0, 0.5691], ["Ge", "4b", 0, 0.5, 0.2457]], "relaxed_in": "r²SCAN", "starting_structure": "a calculated one from the Materials Project"}, "values": {"log_moment_slope_with_log_volume": 0.06, "hydrostatic_bulk_modulus_GPa": 94.9}, "measured": ["The measured bulk modulus is 75.6 GPa, at room temperature, by x-ray diffraction under pressure, on a powder (Dhami et al., arXiv:2303.18134, 2023).", "A bulk modulus that is fitted to volumes under pressure depends on how fast the fit lets it rise with pressure, and can be off by several per cent. At room temperature it also tends to lie below its value at 0 K.", "Measured: bulk modulus 75.6 GPa (BaNiSn3-type tetragonal, 300 K, synchrotron powder XRD)."], "ground_state": {"method": "r²SCAN", "program": "dft", "energy_above_hull_meV_per_atom": 0, "magnetic_order": "antiferromagnetic"}, "notes_on_the_results": {"notes": ["With 2% less and more volume (steps of 0.02 in ln V), and the shape and atoms relaxed, in the same magnetic order, the pressure changes by +1.99 and −1.81 GPa, which is a bulk modulus of 94.9 GPa. Each 1% of volume changes a by 0.34% and c by 0.31%.", "The integral of the spin density's size, which is 1.42 μB per atom, changes by −0.11% when squeezed and by +0.11% when stretched, so d ln m/d ln V is 0.06."]}, "run_times": {"this_property": ["r²SCAN relaxation in a fixed cell, 7 runs (10 atoms, 540 k-points, spin-polarised): from 55 s (2 steps) to 1.9 min (4 steps) on 16 vCPUs (AMD EPYC), summing to 9.3 min."]}}